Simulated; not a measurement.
{"formula": "Hg2SnBr6", "space_group": "P-1", "property": "spin–orbit splittings at the band edges", "method": {"name": "r²SCAN with spin–orbit coupling", "program": "dft", "known_error": "In our tests on 11 semiconductors with no atom heavier than tellurium, r²SCAN's split-off energies were typically 5% under the measured ones (in Carrier and Wei, arXiv:cond-mat/0403409), while its gaps are usually too narrow, and its spin splittings have had only one test against measurement (Sakano et al., arXiv:1205.3005)."}, "notes": ["The bands, and so the gap, were made self-consistent with spin–orbit coupling, with no atom moved.", "The crystal has an inversion, which with time reversal keeps every level twofold, so no band's spins are split.", "Coordinates of k are in the reciprocal axes of the conventional cell.", "The remaining notes are on the crystal's structure and ground state.", "The gap of a halide in r²SCAN+rVV10 is typically 25 to 35% too narrow, by our tests."], "structure": {"cell": {"a": 4.136, "b": 7.145, "c": 10.168, "alpha": 76.81, "beta": 90.25, "gamma": 84.84}, "sites": [["Hg", "2i", 0.334, 0.4092, 0.3362], ["Sn", "1a", 0, 0, 0], ["Br", "2i", 0.0787, 0.4067, 0.8397], ["Br", "2i", 0.2353, 0.7529, 0.4909], ["Br", "2i", 0.4868, 0.1057, 0.1748]], "relaxed_in": "r²SCAN+rVV10", "starting_structure": "a calculated one from the Alexandria database"}, "values": {"r²SCAN_gap_without_the_coupling_eV": 1.83, "r²SCAN_gap_with_the_coupling_eV": 1.82, "valence_top_at": "near k = (0.15, 0.54, 0.42)", "conduction_bottom_at": "Γ", "valence_spin_splitting_meV": 0, "valence_spin_splitting_coefficient_α_eV_Å": 0, "conduction_spin_splitting_meV": 0, "conduction_spin_splitting_coefficient_α_eV_Å": 0}, "ground_state": {"method": "r²SCAN+rVV10", "program": "dft", "energy_above_hull_meV_per_atom": 41, "magnetic_order": "none"}, "notes_on_the_results": {"notes": ["Without the coupling, neither edge is a threefold level that lies clear of the other bands, so no split-off energy is given."]}, "run_times": {"this_property": ["r²SCAN single point (9 atoms, 36 k-points): 13 s on 4 vCPUs (Intel Xeon).", "r²SCAN single point (9 atoms, 144 k-points): 11 s on 16 vCPUs (Intel Xeon).", "r²SCAN single point with band energies, 2 runs (9 atoms, 36 k-points): 9 s (bands at 90 k-points) and 14 s (bands at 128 k-points) on 16 vCPUs.", "r²SCAN single point with band energies (9 atoms, 36 k-points, bands at 30 k-points): 14 s on 4 vCPUs (Intel Xeon).", "r²SCAN+SOC single point with band energies (9 atoms, 36 k-points, with a search for the band edges over many further k-points): 19 s on 16 vCPUs (Intel Xeon).", "Together these used 16 vCPU-minutes."]}}